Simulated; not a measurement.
{"formula": "C18H28Br2O2", "space_group": "P-1", "property": "effective masses", "method": {"name": "r²SCAN+rVV10 without spin–orbit coupling or phonons, as the bare bands' conductivity masses, averaged over each edge's carriers at 300 K", "program": "The DFT code and BoltzTraP2 26.3.1"}, "notes": ["A carrier's mass is the harmonic mean over directions.", "The distance to the next band is the least at one k-point, among the states within 0.1 eV of the edge.", "Values are capped at 50 mₑ. A heavier mass is only rough, and the interpolation's noise can make it far too light.", "Coordinates of k are in the reciprocal axes of the conventional cell.", "The remaining notes are on the crystal's structure and ground state.", "In a crystal of molecules, the gap in r²SCAN+rVV10 was typically 35 to 45% narrower than by G₀W₀ in our tests."], "structure": {"cell": {"a": 6.729, "b": 7.939, "c": 9.62, "alpha": 109.57, "beta": 107.35, "gamma": 95.96}, "sites": [["C", "2i", 0.0267, 0.0001, 0.3647], ["C", "2i", 0.0791, 0.5212, 0.2341], ["C", "2i", 0.1034, 0.566, 0.7314], ["C", "2i", 0.1638, 0.097, 0.6451], ["C", "2i", 0.194, 0.099, 0.5082], ["C", "2i", 0.2746, 0.6248, 0.3831], ["C", "2i", 0.3013, 0.6692, 0.8783], ["C", "2i", 0.4515, 0.7173, 0.3488], ["C", "2i", 0.4717, 0.7751, 0.8456], ["H", "2i", 0.0249, 0.6144, 0.176], ["H", "2i", 0.0488, 0.6605, 0.6752], ["H", "2i", 0.1227, 0.4136, 0.1496], ["H", "2i", 0.1452, 0.4598, 0.6446], ["H", "2i", 0.2309, 0.7284, 0.4701], ["H", "2i", 0.255, 0.7642, 0.9693], ["H", "2i", 0.2872, 0.1716, 0.7597], ["H", "2i", 0.3335, 0.5293, 0.4368], ["H", "2i", 0.3662, 0.5716, 0.9277], ["H", "2i", 0.4001, 0.818, 0.2991], ["H", "2i", 0.3853, 0.1545, 0.0491], ["H", "2i", 0.4113, 0.8787, 0.8039], ["H", "2i", 0.4792, 0.3145, 0.2462], ["H", "2i", 0.5027, 0.6159, 0.2652], ["O", "2i", 0.3721, 0.1902, 0.5048], ["Br", "2i", 0.0659, -0.0039, 0.1772]], "relaxed_in": "r²SCAN+rVV10", "starting_structure": "a measured one from the Crystallography Open Database"}, "values": {"electron_mass_mₑ": 7.5, "electron_masses_by_direction_mₑ": {"at 9° from c": 3.2, "at 16° from the normal to the bc plane": 13, "normal to the ac plane": "over 50"}, "electron_density_of_states_mass_mₑ": 8.4, "effective_density_of_conduction_states_at_300_K_per_cm3": 6.1e+20, "conduction_bottom_at": "zone-boundary point k = (0.5, 0, 0)", "distance_to_the_next_conduction_band_eV": 0.16, "hole_mass_mₑ": 9.6, "hole_masses_by_direction_mₑ": {"at 3° from a": 4.1, "at 20° from c": 17, "at 3° from the normal to the ac plane": "over 50"}, "hole_density_of_states_mass_mₑ": 8.9, "effective_density_of_valence_states_at_300_K_per_cm3": 6.7e+20, "valence_top_at": "zone-boundary point k = (0, 0.5, 0)", "distance_to_the_next_valence_band_eV": 0.96}, "ground_state": {"method": "r²SCAN+rVV10", "program": "dft", "energy_above_hull_meV_per_atom": 129, "magnetic_order": "none"}, "notes_on_the_results": {"notes": ["Electrons, whose edge lies at the zone-boundary point k = (0.5, 0, 0): 3.18 mₑ at 9° from c, 13.1 at 16° from the normal to the bc plane and 120 normal to the ac plane, with a harmonic mean of 7.52. Their density-of-states mass, with all bands and valleys, is 8.43 mₑ. At the edge's own wavevector, the next band lies 0.25 eV higher. Among the states within 0.1 eV of the edge, that vertical distance falls to about 0.16 eV.", "Holes, whose edge lies at the zone-boundary point k = (0, 0.5, 0): 4.12 mₑ at 3° from a, 16.6 at 20° from c and 99 at 3° from the normal to the ac plane, with a harmonic mean of 9.58. Their density-of-states mass, with all bands and valleys, is 8.91 mₑ. At the edge's own wavevector, the next band lies 1.09 eV lower. Among the states within 0.1 eV of the edge, that vertical distance falls to about 0.96 eV."], "on_the_method": {"known_error": "We have no test on crystals of molecules or on bands as narrow as its electrons' and holes', whose masses depend strongly on the functional, and whose real carriers often hop as small polarons."}}, "run_times": {"this_property": ["r²SCAN+rVV10 single point with band energies, 5 runs (50 atoms, 36 k-points): from 14 s (bands at 62 k-points) to 35 s (bands at 320 k-points) on 16 vCPUs (AMD EPYC), summing to 2.2 min.", "BoltzTraP2, band interpolation and Boltzmann transport (50 atoms, 3 bands, 578 irreducible k-points): 4 s on 4 vCPUs (Intel Xeon).", "Together these used 35 vCPU-minutes."]}}